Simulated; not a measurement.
{"formula": "YSc2Ga6", "space_group": "P6/mmm", "property": "plasma frequency and Fermi velocity", "method": {"name": "r²SCAN", "program": "The DFT code and BoltzTraP2 26.3.1", "known_error": "In our tests on 28 metals, its plasma frequencies missed the measured ones by 13% in the median and were mostly too high, most of all in the magnets Fe and FeSn, at 1.7 and 2.6 times the measured."}, "notes": ["BoltzTraP2 interpolated the bands from 120 irreducible k-points. The sums over the Fermi surface are at 300 K, without spin–orbit coupling. The plasma frequency is Drude's, unscreened. All electrons are taken to have one mean free path λ, which isn't calculated. Correlations that make electrons heavier are left out."], "structure": {"cell": {"a": 7.375, "c": 3.54}, "sites": [["Y", "1a", 0, 0, 0], ["Sc", "2c", "1/3", "2/3", 0], ["Ga", "6k", 0.3364, 0, 0.5]], "relaxed_in": "r²SCAN", "starting_structure": "a calculated one from the Alexandria database"}, "values": {"plasma_frequency_eV": 4.89, "rms_fermi_velocity_1e5_m_per_s": 6.84, "resistivity_times_mean_free_path_1e-16_ohm_m2": 14.4, "lowest_plasma_frequency_eV": 4.5, "highest_plasma_frequency_eV": 5.58, "resistivity_times_mean_free_path_along_best_axis_1e-16_ohm_m2": 11.3, "resistivity_times_mean_free_path_along_worst_axis_1e-16_ohm_m2": 16.7}, "ground_state": {"method": "r²SCAN", "program": "dft", "energy_above_hull_meV_per_atom": 45, "magnetic_order": "none"}, "notes_on_the_results": {"notes": ["The plasma frequency is 4.50 eV in the ab plane and 5.58 along c, with a root mean square of 4.89. On their own k-mesh, these sums have 0.36 states per eV and atom at the Fermi level.", "The resistivity times λ is 16.7 × 10⁻¹⁶ Ω m² in the ab plane and 11.3 along c, with a harmonic mean of 14.4."]}, "run_times": {"this_property": ["r²SCAN single point with band energies, 2 runs (9 atoms, 297 k-points): 14 s (bands at 56 k-points) and 19 s (bands at 120 k-points) on 4 vCPUs (AMD EPYC).", "r²SCAN single point with band energies (9 atoms, 297 k-points, bands at 320 k-points): 11 s on 16 vCPUs (AMD EPYC).", "BoltzTraP2, band interpolation and Boltzmann transport, 2 runs (9 atoms, 7 bands): 8 s (56 irreducible k-points) and 14 s (120 irreducible k-points) on 4 vCPUs (AMD EPYC).", "Together these used 6.6 vCPU-minutes."]}}